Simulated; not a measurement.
{"formula": "La2RuRh3Si4", "space_group": "P-4m2", "property": "Mössbauer parameters", "of": {"nucleus": "99Ru"}, "method": {"name": "r²SCAN", "program": "dft", "known_error": "In our tests its isomer shifts missed 11 measured ones by 0.06 mm/s on average, of a range of 1.9."}, "notes": ["The parameters are for atoms at rest. Velocities are for the γ ray of 89.4 keV. The coupling is eQVzz, for the excited level's tabulated quadrupole moment Q of +231 mb (Stone, IAEA, INDC(NDS)-0833, 2021).", "The isomer shift is against Ru metal, from the density at the nucleus by a straight line that is fitted to the measured shifts of 11 sites. Four of those are complex ions, which we calculated in salts of our own choice. We haven't compared this nucleus's calculated couplings with measured ones."], "structure": {"cell": {"a": 4.151, "c": 10.26}, "sites": [["La", "2g", 0, 0.5, 0.2472], ["Ru", "1a", 0, 0, 0], ["Rh", "1b", 0.5, 0.5, 0], ["Rh", "1c", 0.5, 0.5, 0.5], ["Rh", "1d", 0, 0, 0.5], ["Si", "2g", 0, 0.5, 0.6196], ["Si", "2g", 0, 0.5, 0.8858]], "relaxed_in": "r²SCAN", "starting_structure": "a guess, made by putting other elements into another crystal's structure, and relaxing or resizing it with learned potentials"}, "values": {"sites": {"Ru": {"isomer_shift_mm_per_s": -0.3, "quadrupole_coupling_mm_per_s": 0.07, "Vzz_1e21_V_per_m2": 0.92, "asymmetry": 0, "Vzz_axis": "along c"}}}, "ground_state": {"method": "r²SCAN", "program": "dft", "energy_above_hull_meV_per_atom": 0, "magnetic_order": "none"}, "notes_on_the_results": {"notes": ["By Löwdin's projections, Ru's d orbitals hold 7.51 electrons, and dxy + dx²−y² − (dxz + dyz)/2 − dz² is −0.16, with z along the axis of Vzz. These counts move charge from anions to cations, so they compare only between sites with like neighbours, and to about 0.03 electron. A positive imbalance makes Vzz more positive, but uneven p orbitals, which aren't counted, often outweigh it."]}, "run_times": {"this_property": ["r²SCAN single point with electric field gradients (10 atoms, 2,250 k-points): 31 s on 16 vCPUs (AMD EPYC).", "r²SCAN single point with electric field gradients (10 atoms, 1,024 k-points): 48 s on 4 vCPUs (AMD EPYC).", "r²SCAN single point (10 atoms, 486 k-points): 34 s on 4 vCPUs (AMD EPYC).", "Together these used 14 vCPU-minutes."]}}